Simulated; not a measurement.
{"formula": "RbMnCl3", "space_group": "Pm-3m", "property": "infrared spectrum", "method": {"name": "r²SCAN+U (U = 1.7 eV on Mn), from the harmonic vibrations at Γ and the Born charges, with those charges from Berry phases, and with the electronic permittivity in HSE06", "program": "dft", "known_error": "In our tests of r²SCAN on 200 measured infrared and Raman lines of 41 crystals, half of the frequencies were within 1.6% and nine in ten within 7%, soft ones worst, but no intensity was compared with a measurement; none of those tests was on a magnet."}, "notes": ["In our tests HSE06's electronic permittivity was 5% below the measured one in MnO, and 7 to 25% below PBEsol+U's in four oxides.", "By symmetry, the optical modes are 3T1u, seen in infrared spectra alone; and T2u, seen in neither.", "Only a few kinds of bond are examined in naming a mode's motion, so it may also stretch others.", "The lines are at their harmonic, transverse frequencies. Stability away from Γ wasn't calculated. Intensities are areas, averaged over directions and for a mole of the formula as it's written. A relative one has the largest as 100, and is null where symmetry forbids the line. Only the main shares of the kinetic energy are given.", "The remaining notes are on the crystal's structure and ground state.", "In our tests on five chlorides and bromides, the gap in r²SCAN with a U was up to 1.5 eV too narrow.", "r²SCAN+U can choose the wrong magnetic order, or give one to a crystal that really has none."], "caution": "Some of these results are doubtful; see the notes after them.", "structure": {"cell": {"a": 5.071}, "sites": [["Rb", "1a", 0, 0, 0], ["Mn", "1b", 0.5, 0.5, 0.5], ["Cl", "3c", 0, 0.5, 0.5]], "relaxed_in": "r²SCAN+U (U = 1.7 eV on Mn)", "starting_structure": "a calculated one from the Materials Cloud three-dimensional crystals database, as copied in the data set Massive Atomic Diversity"}, "values": {"infrared_active_lines": 3, "strongest_line_cm-1": 237, "its_intensity_km_per_mol": 442, "total_intensity_km_per_mol": 915, "highest_polar_longitudinal_frequency_cm-1": 288, "lines": [{"frequency_cm-1": 62, "symmetry": "T1u", "relative_intensity": 15, "raman_active": false, "kinetic_energy": "Rb 65%, Cl 20%"}, {"frequency_cm-1": 93, "symmetry": "T2u", "relative_intensity": null, "raman_active": false, "kinetic_energy": "Cl 100%"}, {"frequency_cm-1": 109, "symmetry": "T1u", "relative_intensity": 92, "raman_active": false, "kinetic_energy": "Cl 51%, Mn 49%"}, {"frequency_cm-1": 237, "symmetry": "T1u", "relative_intensity": 100, "raman_active": false, "kinetic_energy": "Cl 86%", "motion": "stretches Mn–Cl"}]}, "ground_state": {"method": "r²SCAN+U", "program": "dft", "energy_above_hull_meV_per_atom": 0, "magnetic_order": "antiferromagnetic"}, "notes_on_the_results": {"notes": ["The second strongest line, at 109 cm⁻¹, is 92% as strong as the strongest, so a small error could make them change places.", "The Born charges, as means over directions and each element's atoms, are 1.26 for Rb, 2.60 for Mn and −1.29 for Cl. A line's dipole needn't follow from the mean Born charges, since their principal values run from −2.15 to −0.85 for Cl. A flat surface's strongest phonon polariton, at which the permittivity is −1, lies at 274 cm⁻¹."]}, "run_times": {"this_property": ["r²SCAN+U finite-difference Γ-point phonons with their ground state (10 atoms, 4×4×4 k-mesh, spin-polarised): 28 s on 16 vCPUs (AMD EPYC).", "r²SCAN+U single point with Berry-phase polarisation, 5 runs (10 atoms, 4×4×4 k-mesh, spin-polarised): 9 to 21 s each on 4 vCPUs (AMD EPYC), summing to 78 s.", "HSE06 single point (10 atoms, 2×2×2 k-mesh, spin-polarised): 8 s on 16 vCPUs (AMD EPYC).", "HSE06 DFPT permittivity and Born charges with their ground state (10 atoms, 2×2×2 k-mesh, further k-points of its own for the field's response, spin-polarised): 59 s on 16 vCPUs (AMD EPYC).", "Together these used 31 vCPU-minutes."]}}